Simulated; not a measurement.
{"step": "SiH2Cl* → SiHCl* + H*", "face": "Mo₅Si₃(110)", "about": "Part of a network of reactions for the thermal atomic layer deposition of Mo5Si3 on itself. The slab was cut from the crystal at rev-vdW-DF2's lattice (a = 9.661, c = 4.905 Å), and is 6.8 Å thick, with its lowest 39% of atoms held and Si outermost. In rev-vdW-DF2 it had the lowest surface energy of 18 endings of 3 low-index faces that aren't polar, each in its smallest cell, at chemical potentials midway between those of the film's equilibria with its two neighbouring solids. In rev-vdW-DF2's tests of this slab with Cl, CO and an adatom, a finer k-mesh than the energies' moved an energy of adsorption by up to 0.01 eV (0.7%), a wider cell (where the site was the same) by 0.010 eV (0.5%), and more held layers by 0.11 eV (5.8%), where the percentages are of those energies' mean size.", "method": "Plane-wave PAW DFT in our DFT code. rev-vdW-DF2 made the structures and vibrations, from starts that learned potentials proposed, and r²SCAN+rVV10, optB88-vdW and RPBE are single points on those structures. optB88-vdW is close kin to rev-vdW-DF2, so their agreement shows little, and RPBE has no dispersion, so it binds large fragments too weakly. A star marks what is adsorbed. Each fragment is alone in its cell on a clean face, where a film that grows is crowded and rough. Energies are electronic, with no zero-point energy unless they say so. The slab is Mo30Si24, with its lowest 21 atoms held, in a cell of 1.01 nm² by 22.5 Å, with a dipole correction. Its k-mesh is 2×2 shifted for structures and 3×3 for energies, which are extrapolated from a Gaussian smearing of 0.2 eV. Each energy had a search for lower electronic states. rev-vdW-DF2's also tested for a magnet, and the other methods have spin only where it found one. Wavenumbers are with the slab held still, so by the reduced mass the stretch of a bond to one of its atoms is too low, by up to about half where that atom is much the lighter. Reactants and products are each at their lowest found, and apart, from runs that aren't among those timed here. Atoms count as bonded within 1.22 times the sum of their covalent radii plus 0.1 Å, and hollows of different stacking aren't told apart.", "search": "The learned potential PET-MAD began 18 scans and 40 guesses with the bonds half made, and refined the lowest, which it also tried at 24 other places. Another learned potential climbed from 32 copies of the lowest tops. DFT tried 3 of the lowest paths, and a lower one may exist. Moves between sites and conformers are taken to be faster than the step. One calculator jumped between all these structures, which is the likely cause of any warning on its trajectory's energy.", "known_errors": ["Against 15 barriers of small molecules on Ru, Rh, Ir and NiAl, derived from measurements (three are those of functionals that match molecular beams, one of them RPBE), the mean absolute error was 0.41 eV (46% of the mean size) in rev-vdW-DF2, 0.50 (55%) in r²SCAN+rVV10, 0.35 (39%) in optB88-vdW and 0.16 (18%) in RPBE. On average rev-vdW-DF2 put the 7 from the gas 0.56 eV (77%) too low, the 5 splittings on the surface 0.29 eV (31%) too low and the 3 recombinations 0.28 eV (22%) too high. In rev-vdW-DF2, 29 differences between them of over 0.2 eV (0.87 on average) were 58% off, and 86% had the right sign. So rev-vdW-DF2 missed our pass mark (0.2 eV and 25%, with differences under 50% off and 85% right in sign). RPBE met it. Trends between faces are barely tested. No measured case had a halogen, a precursor or a large ligand, or was on Mo or a silicide.", "A random 162 steps were searched again on PET-MAD alone, about three times as hard and from another seed. In rev-vdW-DF2 its top was over 0.1 eV lower (about 14% of a typical barrier) in 24, and that much higher in 11. Only 10 of the lower ones were converged saddles that lead to the products, and those were at most 0.5 eV lower.", "As a test of the program alone, VASP made r²SCAN+rVV10 single points on the same structures for 1099 steps of smaller fragments without spin. Its barriers differed from our DFT code's by a mean 0.004 eV (0.6% of their mean size), and by at most 0.03."], "outcome": "The top is a saddle that was converged on DFT's forces, with a negative curvature along its mode. DFT relaxations from its two sides gave the structures before and after it. Those could stop at 0.05 eV/Å, so either may be a shelf and no true minimum.", "top_above_the_reactants_eV": {"rev-vdW-DF2": 0.76, "r²SCAN+rVV10": 0.8, "optB88-vdW": 0.76, "RPBE": 0.77, "range": "0.04 eV, 5% of their mean size (0.04 eV without RPBE)"}, "reaction_energy_eV": {"rev-vdW-DF2": -0.06, "r²SCAN+rVV10": -0.06, "optB88-vdW": -0.06, "RPBE": -0.05, "range": "0.01 eV, of values near zero (0.00 eV without RPBE)", "signs": "agree"}, "rates": {"about": "By transition-state theory, at kT/h over the highest in free energy of the top and the two sides, with no tunnelling, diffusion or count of equivalent paths. Where two fragments meet, a constant is per site, and is to be multiplied by both coverages. The adsorbate's atoms vibrate harmonically on a rigid slab, with imaginary modes and those under 50 cm⁻¹ raised to that, which understates the entropy of what is loosely bound.", "°C": [200, 300, 400], "forward": {"rev-vdW-DF2_zero_point_change_to_the_top_eV": -0.07, "rev-vdW-DF2_prefactor_over_the_top_at_300_°C_per_s": "1.2e+13", "log10_rate_constant_per_s": {"rev-vdW-DF2": [5.6, 7.0, 7.9], "r²SCAN+rVV10": [5.2, 6.7, 7.7], "optB88-vdW": [5.6, 7.0, 8.0], "RPBE": [5.5, 6.9, 7.9], "range": [0.4, 0.3, 0.3], "range_without_RPBE": [0.4, 0.3, 0.3]}}, "backward": {"rev-vdW-DF2_zero_point_change_to_the_top_eV": -0.03, "rev-vdW-DF2_prefactor_over_the_top_at_300_°C_per_s": "8.9e+12", "log10_rate_constant_per_s": {"rev-vdW-DF2": [4.4, 5.9, 7.0], "r²SCAN+rVV10": [4.1, 5.7, 6.8], "optB88-vdW": [4.5, 6.0, 7.1], "RPBE": [4.5, 6.0, 7.1], "range": [0.4, 0.3, 0.3], "range_without_RPBE": [0.4, 0.3, 0.3]}}}, "in_rev-vdW-DF2": {"apart": {"SiH2Cl*": "Si to 2 Mo; H to 1 Mo", "H*": "H to 2 Mo", "SiHCl*": "Si to 2 Mo"}, "along_the_path": {"before": {"eV_against_the_top_on_the_structures_mesh": -0.72, "parting_Si1–H3_Å": 1.64, "bonded": "Si to 2 Mo; H to 1 Mo"}, "top": {"eV_against_the_top_on_the_structures_mesh": 0.0, "parting_Si1–H3_Å": 2.83, "bonded": "Si to 2 Mo; H to 1 Si"}, "after": {"eV_against_the_top_on_the_structures_mesh": -0.47, "parting_Si1–H3_Å": 3.74, "bonded": "Si to 2 Mo; H to 1 Si"}}, "at_the_top": {"bonds_to_the_slab_Å": {"Si1–Mo(s)": [2.5, 2.52], "H3–Si(s)": [1.53]}, "own_bonds_Å": {"Si1–H2": 1.5, "Si1–Cl4": 2.11}, "bader_charge_e": -0.73, "bader_charges_e": {"Si1": 1.2, "H2": -0.63, "H3": -0.55, "Cl4": -0.75}, "work_function_eV": {"clean": 4.92, "with_it": 5.24}, "d_band_centre_of_the_bonded_atoms_when_clean_eV": -0.32, "largest_move_of_a_slab_atom_Å": 0.18, "wavenumbers_cm-1": "611i 37 64 126 202 301 475 485 588 761 1872 2090", "structure_Å": "Si1 0.00 0.00 1.21; H2 -0.87 0.83 2.10; H3 -0.77 -2.72 1.09; Cl4 1.17 -1.08 2.60; Mo(s) 1.08 0.81 -0.89; Mo(s) -0.83 -1.21 -0.84; Si(s) -1.31 -3.69 0.04"}}, "run_times": ["a search for a fragment's poses with the learned potential PET-MAD (58 atoms): 124 s on 16 vCPUs (AMD EPYC).", "a search for a step's saddles with the learned potential PET-MAD (58 atoms): 460 s on 16 vCPUs (AMD EPYC).", "rev-vdW-DF2 search for a saddle and its ends in our DFT code, with the learned potential PET-MAD choosing the steps, 2 runs (58 atoms): 86 to 1,362 s each on 16 vCPUs (AMD EPYC, Intel Xeon).", "rev-vdW-DF2 relaxation of a slab in our DFT code (54 atoms): 20 s on 16 vCPUs (AMD EPYC).", "rev-vdW-DF2 single point on a slab in our DFT code, with a search for lower electronic states, 3 runs (54 to 58 atoms): 14 to 501 s each on 16 vCPUs (AMD EPYC, Intel Xeon).", "r²SCAN+rVV10 single point on a slab in our DFT code, with a search for lower electronic states, 2 runs (54 to 58 atoms): 63 to 105 s each on 16 vCPUs (AMD EPYC, Intel Xeon).", "optB88-vdW single point on a slab in our DFT code, with a search for lower electronic states, 2 runs (54 to 58 atoms): 19 to 48 s each on 16 vCPUs (AMD EPYC).", "RPBE single point on a slab in our DFT code, with a search for lower electronic states, 2 runs (54 to 58 atoms): 16 to 37 s each on 16 vCPUs (AMD EPYC, Intel Xeon).", "searches for saddles and their ends with a learned potential, and not DFT (58 atoms): 17 s on one shared H100.", "rev-vdW-DF2 force constants of an adsorbate by finite differences in our DFT code (58 atoms): 251 s on 16 vCPUs (Intel Xeon)."]}